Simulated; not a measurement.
{"formula": "ZrIrGe2", "space_group": "Immm", "property": "electric field gradients and quadrupole couplings", "method": {"name": "r²SCAN", "program": "dft", "known_error": "These runs use's own PAW data, which differ from the ground state's."}, "notes": ["The gradients are for atoms at rest. Vzz is the tensor's principal value of largest size. A coupling is the size of eQVzz/h, for the isotope's tabulated quadrupole moment Q (Stone, IAEA, INDC(NDS)-0833, 2021). A site's number counts its element's sites in the structure's order.", "Spin–orbit coupling is left out, which can move the gradients at and beside Ir. In our tests it moved some heavy elements' by next to nothing, and Bi's in Bi₂Se₃ by over half."], "caution": "Some of these results are doubtful; see the notes after them.", "structure": {"cell": {"a": 4.121, "b": 8.613, "c": 15.976}, "sites": [["Zr", "4g", 0, 0.2078, 0], ["Zr", "4i", 0, 0, 0.2021], ["Ir", "8l", 0, 0.2492, 0.3552], ["Ge", "4i", 0, 0, 0.4261], ["Ge", "4j", 0.5, 0, 0.0761], ["Ge", "8l", 0, 0.3461, 0.2043]], "relaxed_in": "r²SCAN", "starting_structure": "a calculated one from the Alexandria database"}, "values": {"sites": {"Zr1": {"Vzz_1e21_V_per_m2": 6.07, "asymmetry": 0.47, "isotope": "91Zr", "quadrupole_coupling_size_MHz": 25.8, "highest_NQR_line_MHz": 7.45}, "Zr2": {"Vzz_1e21_V_per_m2": -3.09, "asymmetry": 0.16, "isotope": "91Zr", "quadrupole_coupling_size_MHz": 13.1, "highest_NQR_line_MHz": 3.93}, "Ir": {"Vzz_1e21_V_per_m2": 5.18, "asymmetry": 0.85, "Vzz_axis": "towards a neighbouring Ge", "isotope": "191Ir", "quadrupole_coupling_size_MHz": 102, "highest_NQR_line_MHz": 57.0}, "Ge1": {"Vzz_1e21_V_per_m2": 16.1, "asymmetry": 0.79, "isotope": "73Ge", "quadrupole_coupling_size_MHz": 76.4, "highest_NQR_line_MHz": 12.1}, "Ge2": {"Vzz_1e21_V_per_m2": -7.33, "asymmetry": 0.19, "isotope": "73Ge", "quadrupole_coupling_size_MHz": 34.7, "highest_NQR_line_MHz": 5.77}, "Ge3": {"Vzz_1e21_V_per_m2": 11.3, "asymmetry": 0.54, "isotope": "73Ge", "quadrupole_coupling_size_MHz": 53.6, "highest_NQR_line_MHz": 8.72}}}, "ground_state": {"method": "r²SCAN", "program": "dft", "energy_above_hull_meV_per_atom": 74, "magnetic_order": "none"}, "notes_on_the_results": {"notes": ["By Löwdin's projections in the DFT code, Ir's d orbitals hold 8.10 electrons, and dxy + dx²−y² − (dxz + dyz)/2 − dz² is 0.00, with z along the axis of Vzz. These counts move charge from anions to cations, so they compare only between sites with like neighbours, and to about 0.03 electron. A positive imbalance makes Vzz more positive, but uneven p orbitals, which aren't counted, often outweigh it.", "The gradient at Ir is less sure than the known error says.", "At Zr1, Zr2, Ge1, Ge2 and Ge3, a coarser mesh of k-points may change the gradient by up to a quarter, or by 0.04 × 10²¹ V/m² where it is small.", "Where the asymmetry is near 1, Vzz's sign and axis say little.", "The remaining notes are on the crystal's structure and ground state.", "The crystal's relaxation began in space group C2/m with 16 atoms in the primitive cell, and ended within 0.03 Å of the higher symmetry of space group Immm."]}, "run_times": {"this_property": ["r²SCAN single point with electric field gradients (16 atoms, 640 k-points): 64 s on 16 vCPUs (Intel Xeon).", "r²SCAN single point with electric field gradients on a coarser k-mesh as a check (16 atoms, 324 k-points): 54 s on 4 vCPUs (Intel Xeon).", "r²SCAN single point (16 atoms, 324 k-points): 20 s on 16 vCPUs (AMD EPYC).", "Together these used 26 vCPU-minutes."]}}